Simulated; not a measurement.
{"formula": "MnRhPdGa", "space_group": "I-4m2", "property": "relaxed structure and formation energy", "method": {"name": "r²SCAN", "program": "dft", "known_error": "On magnetic metals in our tests, it missed measured formation enthalpies by 0.08 eV per atom and volumes by 2% on average. Its competing phases and elements may have used any of our builds. Put on one zero, their energies agreed within 0.13 meV per atom in nine of ten, but about one magnetic run in fifty ended in another state."}, "notes": ["A learned potential took the relaxation's first steps, and DFT finished it. No distortion of lower symmetry was looked for, except any that an order of spins or orbitals brings, so the crystal may be unstable against one.", "The hull is built from a list of measured and predicted phases of these elements, in the same method. Most of those were relaxed by a learned potential and then loosely by DFT, which in a few left the potential's cell as it was.", "In our tests the cohesive energies of 22 transition metals missed by 0.4 eV per atom on average, and a compound carries its elements' errors in proportion.", "The states at the Fermi level are averaged over about 0.1 eV.", "Our list of phases has no other structure of this formula, so none was compared.", "r²SCAN can give a metal moments that are too large, or that the real one lacks, and can choose the wrong order."], "caution": "Some of these results are doubtful; see the notes after them.", "values": {"formation_energy_eV_per_atom": -0.65, "energy_above_hull_meV_per_atom": 7, "cohesive_energy_eV_per_atom": 4.55, "band_gap_eV": 0.0, "states_at_fermi_level_per_eV_per_atom": 0.15, "unenhanced_sommerfeld_coefficient_mJ_per_K2_per_mol_of_atoms": 0.34, "density_g_per_cm3": 9.85, "volume_Å3_per_atom": 14.07, "magnetic_order": "antiferromagnetic", "kind_of_order_is_decided_in_this_method": true, "net_moment_μB_per_formula_unit": 0.0, "dimensions_of_bonding": 3, "is_polar": false, "nearest_neighbours_Å": {"Mn–Pd": 2.65, "Mn–Rh": 2.65, "Rh–Ga": 2.65}, "neighbours": {"Mn": "4 Rh at 2.65 Å, 4 Pd at 2.65 Å and 4 Ga at 2.91 Å", "Rh": "4 Mn at 2.65 Å, 4 Ga at 2.65 Å and 4 Pd at 2.91 Å", "Pd": "4 Mn at 2.65 Å, 4 Ga at 2.65 Å and 4 Rh at 2.91 Å", "Ga": "4 Rh at 2.65 Å, 4 Pd at 2.65 Å and 4 Mn at 2.91 Å"}, "lowest_mixture_of_other_formulas": [{"formula": "MnRh4Ga3", "space_group": "R-3m", "share_of_atoms": 0.5, "formation_energy_eV_per_atom": -0.741, "structure_is_by_analogy": true}, {"formula": "MnPd", "space_group": "P4/mmm", "share_of_atoms": 0.375, "formation_energy_eV_per_atom": -0.544, "structure_is_from": "the Materials Project"}, {"formula": "PdGa", "space_group": "P2_13", "share_of_atoms": 0.125, "formation_energy_eV_per_atom": -0.656, "structure_is_from": "the Materials Project"}], "energy_above_that_mixture_meV_per_atom": 7}, "structure": {"cell": {"a": 4.111, "c": 6.662}, "sites": [["Mn", "2a", 0, 0, 0], ["Rh", "2c", 0, 0.5, 0.25], ["Pd", "2d", 0, 0.5, 0.75], ["Ga", "2b", 0, 0, 0.5]], "relaxed_in": "r²SCAN", "before_relaxation": {"source": "a calculated one from the Alexandria database", "space_group": "F-43m", "cell": {"a": 6.128}, "sites": [["Mn", "4a", 0, 0, 0], ["Rh", "4c", 0.25, 0.25, 0.25], ["Pd", "4d", 0.75, 0.75, 0.75], ["Ga", "4b", 0.5, 0.5, 0.5]]}}, "notes_on_the_results": {"notes": ["The crystal's relaxation began in space group F-43m with 4 atoms in the primitive cell, and didn't keep that symmetry.", "The formation energy is relative to antiferromagnetic δ-Mn (lower in r²SCAN than its usual form), fcc Rh, fcc Pd (ferromagnetic in r²SCAN, unlike the real metal; the moments lower that metal by about 10 meV per Pd atom) and α-Ga.", "Against the structure on which the magnetic orders were first compared, the lowest one's relaxation strains the crystal by up to 9.0%.", "Its electrons could fill whole bands, but these overlap the next by at least 1.67 eV."]}, "run_times": {"relaxation_and_ground_state": ["The learned potential PET-OMat, first guess at the structure, which DFT may not use (4 atoms): 7 s on 4 vCPUs (AMD EPYC).", "r²SCAN single point, 8 runs (spin-polarised): from 7 s (4 atoms, 8×8×8 k-mesh, light settings) to 25 s (16 atoms, 128 k-points, light settings) on 4 vCPUs (AMD EPYC), summing to 1.8 min.", "r²SCAN single point, 2 runs (8 atoms, 2,048 k-points, spin-polarised): 25 to 26 s each on 16 vCPUs (AMD EPYC).", "r²SCAN relaxation (4 atoms, 9×9×9 k-mesh, spin-polarised, 4 steps): 13 s on 4 vCPUs (AMD EPYC).", "r²SCAN relaxation, 4 runs (spin-polarised): from 12 s (8 atoms, 384 k-points, 4 steps) to 19 s (8 atoms, 360 k-points, 8 steps) on 16 vCPUs (AMD EPYC), summing to 60 s.", "r²SCAN single point with band energies (8 atoms, 2,048 k-points, bands at 193 k-points, spin-polarised): 32 s on 16 vCPUs (AMD EPYC).", "Together these used 47 vCPU-minutes."]}}